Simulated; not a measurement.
{"formula": "Sr3Ti2NbO9", "space_group": "P-3m1", "property": "relaxed structure and formation energy", "method": {"name": "r²SCAN+U (U = 1.4 eV on Ti)", "program": "dft", "known_error": "On oxides and halides with a U in our tests, it missed measured formation enthalpies by 0.03 eV per atom and volumes by 1% on average. Its competing phases and elements may have used one too. Put on one zero, their energies agreed within 0.13 meV per atom in nine of ten, but about one magnetic run in fifty ended in another state."}, "notes": ["A learned potential took the relaxation's first steps, and DFT finished it. No distortion of lower symmetry was looked for, except any that an order of spins or orbitals brings, so the crystal may be unstable against one.", "The hull is built from a list of measured and predicted phases of these elements, in the same method. Most of those were relaxed by a learned potential and then loosely by DFT, which in a few left the potential's cell as it was.", "The energies of the metals with a U, and of O₂, F₂ and Cl₂, each have a shift that is fitted to measured formation enthalpies.", "The states at the Fermi level are averaged over about 0.1 eV.", "A label such as Sr1 counts that element's sites, in the structure's order.", "The formation energy is relative to fcc Sr (ferromagnetic in r²SCAN, unlike the real metal; the moments lower that metal by about 8 meV per Sr atom), Ti's fitted energy, bcc Nb and O₂'s fitted energy.", "Our list of phases has no other structure of this formula, so none was compared."], "caution": "Some of these results are doubtful; see the notes after them.", "structure": {"cell": {"a": 5.591, "c": 6.855}, "sites": [["Sr", "1a", 0, 0, 0], ["Sr", "2d", "1/3", "2/3", 0.3278], ["Ti", "2d", "1/3", "2/3", 0.8397], ["Nb", "1b", 0, 0, 0.5], ["O", "3e", 0.5, 0, 0], ["O", "6i", 0.1677, 0.8323, 0.6682]], "relaxed_in": "r²SCAN+U (U = 1.4 eV on Ti)", "before_relaxation": {"source": "a calculated one from the Alexandria database", "space_group": "P-3m1", "cell": {"a": 5.647, "c": 6.924}, "sites": [["Sr", "1a", 0, 0, 0], ["Sr", "2d", "1/3", "2/3", 0.3271], ["Ti", "2d", "1/3", "2/3", 0.8404], ["Nb", "1b", 0, 0, 0.5], ["O", "3e", 0.5, 0, 0], ["O", "6i", 0.1683, 0.8317, 0.6691]]}}, "values": {"formation_energy_eV_per_atom": -3.38, "energy_above_hull_meV_per_atom": 0, "band_gap_eV": 0.0, "states_at_fermi_level_per_eV_per_atom": 0.21, "unenhanced_sommerfeld_coefficient_mJ_per_K2_per_mol_of_atoms": 0.5, "density_g_per_cm3": 5.33, "volume_Å3_per_atom": 12.37, "magnetic_order": "none", "list_of_orders": [{"order": "parallel spins (0.2 μB on Ti)", "energy_meV_per_magnetic_atom": -3.9}, {"order": "no moments", "energy_meV_per_magnetic_atom": 0}], "dimensions_of_bonding": 3, "is_polar": false, "nearest_neighbours_Å": {"Ti–O": 1.95, "Nb–O": 1.99, "Sr–O": 2.77}, "neighbours": {"Sr1": "12 O (6 at 2.79 and 6 at 2.80 Å) [SrO₁₂ cuboctahedron]", "Sr2": "12 O (3 at 2.77, 6 at 2.80 and 3 at 2.83 Å) [SrO₁₂ cuboctahedron]", "Ti": "6 O (3 at 1.95 and 3 at 1.99 Å) [TiO₆ octahedron]", "Nb": "6 O at 1.99 Å [NbO₆ octahedron]", "O1": "2 Ti at 1.95 Å (180° apart) and 4 Sr (2 at 2.77 and 2 at 2.80 Å)", "O2": "1 Ti at 1.99 Å, 1 Nb at 1.99 Å (Ti–O–Nb 179°) and 4 Sr (1 at 2.79, 2 at 2.80 and 1 at 2.83 Å)"}, "shortest_distances_of_other_pairs_Å": {"Sr–Ti": 3.35, "Sr–Nb": 3.43, "Ti–Ti": 3.9, "Sr–Sr": 3.93, "Ti–Nb": 3.98}, "lowest_mixture_of_other_formulas": [{"formula": "Sr2TiNbO6", "space_group": "C2/m", "share_of_atoms": 0.667, "formation_energy_eV_per_atom": -3.336, "structure_is_from": "Alexandria"}, {"formula": "SrTiO3", "space_group": "I4/mcm", "share_of_atoms": 0.333, "formation_energy_eV_per_atom": -3.459, "structure_is_from": "the Materials Project"}], "energy_above_that_mixture_meV_per_atom": -3}, "notes_on_the_results": {"notes": ["Through its 12 O, Sr1 shares faces with 6 Sr, 6 Ti and 2 Nb, and corners with 12 Sr. Through its 12 O, Sr2 shares faces with 6 Sr, 5 Ti and 3 Nb, and corners with 12 Sr. Through its 6 O, Ti shares faces with 8 Sr, and corners with 3 Ti (Ti–O–Ti 180°) and 3 Nb. Through its 6 O, Nb shares faces with 8 Sr, and corners with 6 Ti.", "The relaxed crystal is itself among the listed phases, one from Alexandria.", "This is the lowest state found from nine collinear starts. The list's distances and energies, per Ti or Nb atom, are from rougher runs with fewer k-points, on the structure relaxed from parallel spins. The differences below zero are too small for those runs to tell, and the lowest had no final run.", "Occupations of the d shells' natural orbitals, out of 1 for each spin, with U = 1.4 eV on Ti: Ti, 0.27 × 2, 0.21 × 3 in both spins.", "Its Fermi level lies about 0.5 eV above a gap of about 2.7 eV, with 1 electron between them for every 15 atoms.", "The crystal comes out as a metal with its U, which suits insulators: a U favours moments, and an order of charges or orbitals that would open a gap can be missed."]}, "run_times": {"relaxation_and_ground_state": ["The learned potential PET-MAD, first guess at the structure, which DFT may not use (15 atoms): 14 s on 4 vCPUs (AMD EPYC).", "r²SCAN+U single point, 7 runs (15 atoms): from 10 s (144 k-points, light settings) to 38 s (144 k-points, spin-polarised, light settings) on 4 vCPUs (AMD EPYC), summing to 2.4 min.", "r²SCAN+U single point, 5 runs (30 atoms, 72 k-points, spin-polarised, light settings): 9 to 26 s each on 16 vCPUs (AMD EPYC), summing to 79 s.", "r²SCAN+U relaxation, 3 runs (15 atoms, 288 k-points): from 10 s (5 steps) to 16 s (spin-polarised, 2 steps) on 16 vCPUs (AMD EPYC), summing to 39 s.", "r²SCAN+U single point with band energies (15 atoms, 486 k-points, bands at 131 k-points): 14 s on 16 vCPUs (AMD EPYC).", "Together these used 46 vCPU-minutes."]}}